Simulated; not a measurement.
{"material": "amorphous Tb₀.₇Ba₀.₃O₀.₉₈N₀.₂₅ on 4H-SiC", "family": "amorphous insulators on GaN and silicon carbide", "design": {"channel": "4H-SiC", "host": "Tb", "guest": "Ba", "share": 0.3, "nitrogen": 0.2}, "what": "one periodic stack of amorphous Tb₀.₇Ba₀.₃O₀.₉₈N₀.₂₅ and 4H-SiC(0001), with two interfaces", "formula": "Ba12Tb28C120H24N12O48Si120", "method": "Quenched from the melt with the learned potential PET-MAD, and partly relaxed in r²SCAN (our DFT code) with the channel's inner planes held. The barriers use this stack's line-up, HSE06 edges for the channel, and dielectric-dependent PBE0 edges for the vibrating glass. The channel is two mirrored halves, whose backs are capped with hydrogen and face each other across a gap.", "check_against_measurements": {"summary": "Barriers for holes were compared with 18 photoemission values from three groups, mostly of simple oxides on GaN. A change of insulator within one group's values was 0.63 eV off, against 1.03 eV for predicting no change, but among the metal oxides alone it was hardly better than predicting no change. Barriers for electrons failed the same check (1.6 eV off, no better than no change), and oxynitrides, the interface's own dipole and the other properties are unchecked.", "properties": {"barrier for holes": {"bar": "missed, with an error in a change of 0.63 eV, where 0.5 was allowed and predicting no change gives 1.03", "least_change_taken_as_resolved": "0.65 eV"}}, "failed": {"barrier for electrons": "an error in a change of 1.63 eV, against a bar of 0.50 and 1.60 for predicting no change"}}, "caveats": ["The learned potential treated Tb as Y. DFT has Tb with its 4f shell in the core, so the edges leave out any 4f levels.", "By our own rule, a cell is partly crystallised if its cations' strongest Bragg peak is over half a perfect crystal's. Glassy ones have 0.15 to 0.4 of it, and some lie between.", "The hybrid's gaps of these glasses can miss those of real films by about 2 eV either way. Silica's is 9.9 eV against a measured 8.9 (Afanas'ev and Stesmans, 2000), and MgO's barriers on GaN are 2.3 eV for holes and 0.1 for electrons, against a measured 1.2 and 2.8 (Supardan and colleagues, 2019)."], "caution": "Some of these results are doubtful; see the notes after them.", "quench_ps": 13.8, "partly_crystallised": false, "strongest_bragg_peak_of_the_cations": 0.294, "barriers_ev": {"electrons": 0.377, "holes": -0.34}, "r2scan_gap_at_one_k_point_ev": 0.952, "largest_force_left_ev_angstrom": 0.113, "structure_from_learned_potential": {"lattice_angstrom": [[9.228, 5.328, 0.0], [-9.228, 5.328, 0.0], [0.0, 0.0, 48.632]], "sites_fractional": [["Si", 0.9979, 0.5013, 0.564], ["Si", 0.1655, 0.8302, 0.5642], ["Si", 0.0041, 0.0014, 0.5626], ["Si", 0.1656, 0.3339, 0.5654], ["Si", 0.3333, 0.6682, 0.5645], ["Si", 0.3309, 0.1638, 0.563], ["Si", 0.4967, 0.5005, 0.563], ["Si", 0.6642, 0.8311, 0.563], ["Si", 0.4988, 0.9991, 0.5597], ["Si", 0.6634, 0.3343, 0.5682], ["Si", 0.8335, 0.671, 0.564], ["Si", 0.8314, 0.164, 0.5638], ["C", 0.1663, 0.6657, 0.5509], ["C", 0.3307, 0.9975, 0.55], ["C", 0.1677, 0.1696, 0.5504], ["C", 0.3302, 0.5007, 0.5509], ["C", 0.499, 0.8319, 0.55], ["C", 0.4991, 0.3325, 0.5515], ["C", 0.6651, 0.6662, 0.5503], ["C", 0.833, 0.9987, 0.5508], ["C", 0.667, 0.1697, 0.5515], ["C", 0.8299, 0.4996, 0.5519], ["C", 0.0018, 0.8338, 0.5503], ["C", 0.9979, 0.3327, 0.5515], ["Si", 0.1663, 0.6662, 0.512], ["Si", 0.3325, 0.9993, 0.5113], ["Si", 0.1671, 0.1679, 0.5118], ["Si", 0.3321, 0.4998, 0.5121], ["Si", 0.4996, 0.8326, 0.5112], ["Si", 0.5005, 0.3335, 0.5124], ["Si", 0.6666, 0.6665, 0.5117], ["Si", 0.8334, 0.9998, 0.5118], ["Si", 0.6671, 0.1682, 0.512], ["Si", 0.832, 0.4994, 0.5127], ["Si", 0.0003, 0.833, 0.5117], ["Si", 0.9998, 0.3333, 0.5123], ["C", 0.1667, 0.5, 0.4989], ["C", 0.3333, 0.8333, 0.4989], ["C", 0.1667, 1.0, 0.4989], ["C", 0.3333, 0.3333, 0.4989], ["C", 0.5, 0.6667, 0.4989], ["C", 0.5, 0.1667, 0.4989], ["C", 0.6667, 0.5, 0.4989], ["C", 0.8333, 0.8333, 0.4989], ["C", 0.6667, 1.0, 0.4989], ["C", 0.8333, 0.3333, 0.4989], ["C", 0.0, 0.6667, 0.4989], ["C", 0.0, 0.1667, 0.4989], ["Si", 0.1667, 0.5, 0.46], ["Si", 0.3333, 0.8333, 0.46], ["Si", 0.1667, 1.0, 0.46], ["Si", 0.3333, 0.3333, 0.46], ["Si", 0.5, 0.6667, 0.46], ["Si", 0.5, 0.1667, 0.46], ["Si", 0.6667, 0.5, 0.46], ["Si", 0.8333, 0.8333, 0.46], ["Si", 0.6667, 1.0, 0.46], ["Si", 0.8333, 0.3333, 0.46], ["Si", 0.0, 0.6667, 0.46], ["Si", 0.0, 0.1667, 0.46], ["C", 0.1667, 0.6667, 0.447], ["C", 0.3333, 0.0, 0.447], ["C", 0.1667, 0.1667, 0.447], ["C", 0.3333, 0.5, 0.447], ["C", 0.5, 0.8333, 0.447], ["C", 0.5, 0.3333, 0.447], ["C", 0.6667, 0.6667, 0.447], ["C", 0.8333, 0.0, 0.447], ["C", 0.6667, 0.1667, 0.447], ["C", 0.8333, 0.5, 0.447], ["C", 0.0, 0.8333, 0.447], ["C", 0.0, 0.3333, 0.447], ["Si", 0.1667, 0.6667, 0.4082], ["Si", 0.3333, 0.0, 0.4082], ["Si", 0.1667, 0.1667, 0.4082], ["Si", 0.3333, 0.5, 0.4082], ["Si", 0.5, 0.8333, 0.4082], ["Si", 0.5, 0.3333, 0.4082], ["Si", 0.6667, 0.6667, 0.4082], ["Si", 0.8333, 0.0, 0.4082], ["Si", 0.6667, 0.1667, 0.4082], ["Si", 0.8333, 0.5, 0.4082], ["Si", 0.0, 0.8333, 0.4082], ["Si", 0.0, 0.3333, 0.4082], ["C", 1.0, 0.5, 0.3953], ["C", 0.1667, 0.8333, 0.3953], ["C", 0.0, 0.0, 0.3953], ["C", 0.1667, 0.3333, 0.3953], ["C", 0.3333, 0.6667, 0.3953], ["C", 0.3333, 0.1667, 0.3953], ["C", 0.5, 0.5, 0.3953], ["C", 0.6667, 0.8333, 0.3953], ["C", 0.5, 1.0, 0.3953], ["C", 0.6667, 0.3333, 0.3953], ["C", 0.8333, 0.6667, 0.3953], ["C", 0.8333, 0.1667, 0.3953], ["Si", 1.0, 0.5, 0.3564], ["Si", 0.1667, 0.8333, 0.3564], ["Si", 0.0, 0.0, 0.3564], ["Si", 0.1667, 0.3333, 0.3564], ["Si", 0.3333, 0.6667, 0.3564], ["Si", 0.3333, 0.1667, 0.3564], ["Si", 0.5, 0.5, 0.3564], ["Si", 0.6667, 0.8333, 0.3564], ["Si", 0.5, 1.0, 0.3564], ["Si", 0.6667, 0.3333, 0.3564], ["Si", 0.8333, 0.6667, 0.3564], ["Si", 0.8333, 0.1667, 0.3564], ["C", 0.1667, 0.6667, 0.3434], ["C", 0.3333, 0.0, 0.3434], ["C", 0.1667, 0.1667, 0.3434], ["C", 0.3333, 0.5, 0.3434], ["C", 0.5, 0.8333, 0.3434], ["C", 0.5, 0.3333, 0.3434], ["C", 0.6667, 0.6667, 0.3434], ["C", 0.8333, 0.0, 0.3434], ["C", 0.6667, 0.1667, 0.3434], ["C", 0.8333, 0.5, 0.3434], ["C", 0.0, 0.8333, 0.3434], ["C", 0.0, 0.3333, 0.3434], ["H", 0.1667, 0.6667, 0.3214], ["H", 0.3333, 0.0, 0.3214], ["H", 0.1667, 0.1667, 0.3214], ["H", 0.3333, 0.5, 0.3214], ["H", 0.5, 0.8333, 0.3214], ["H", 0.5, 0.3333, 0.3214], ["H", 0.6667, 0.6667, 0.3214], ["H", 0.8333, 0.0, 0.3214], ["H", 0.6667, 0.1667, 0.3214], ["H", 0.8333, 0.5, 0.3214], ["H", 0.0, 0.8333, 0.3214], ["H", 0.0, 0.3333, 0.3214], ["Si", 0.0017, 0.5044, 0.9966], ["Si", 0.166, 0.8398, 0.9985], ["Si", 0.0064, 0.0062, 0.0], ["Si", 0.1877, 0.3365, 0.0013], ["Si", 0.3343, 0.6726, 0.9994], ["Si", 0.3347, 0.194, 0.0017], ["Si", 0.479, 0.4829, 0.0018], ["Si", 0.6616, 0.8349, 0.998], ["Si", 0.5022, 0.0068, 0.0017], ["Si", 0.6651, 0.3383, 0.9993], ["Si", 0.8331, 0.6708, 0.9981], ["Si", 0.8349, 0.1698, 0.9983], ["C", 0.1667, 0.6717, 0.0115], ["C", 0.3337, 0.0126, 0.0105], ["C", 0.1644, 0.1673, 0.0161], ["C", 0.333, 0.5101, 0.0151], ["C", 0.4991, 0.8379, 0.0131], ["C", 0.5057, 0.3376, 0.0157], ["C", 0.6583, 0.6623, 0.0101], ["C", 0.8328, 0.0005, 0.0115], ["C", 0.67, 0.1727, 0.0126], ["C", 0.8355, 0.5034, 0.0115], ["C", 0.9986, 0.8355, 0.0127], ["C", 0.0084, 0.3374, 0.0098], ["Si", 0.1659, 0.667, 0.0509], ["Si", 0.3333, 0.0025, 0.0512], ["Si", 0.1659, 0.1663, 0.0534], ["Si", 0.333, 0.502, 0.0529], ["Si", 0.5001, 0.8341, 0.0518], ["Si", 0.5013, 0.3339, 0.0532], ["Si", 0.6651, 0.6656, 0.0508], ["Si", 0.8331, 1.0, 0.0509], ["Si", 0.6672, 0.1675, 0.0516], ["Si", 0.8343, 0.501, 0.0509], ["Si", 0.9995, 0.8331, 0.0514], ["Si", 0.002, 0.3343, 0.0506], ["C", 0.1667, 0.5, 0.0646], ["C", 0.3333, 0.8333, 0.0646], ["C", 0.1667, 1.0, 0.0646], ["C", 0.3333, 0.3333, 0.0646], ["C", 0.5, 0.6667, 0.0646], ["C", 0.5, 0.1667, 0.0646], ["C", 0.6667, 0.5, 0.0646], ["C", 0.8333, 0.8333, 0.0646], ["C", 0.6667, 1.0, 0.0646], ["C", 0.8333, 0.3333, 0.0646], ["C", 0.0, 0.6667, 0.0646], ["C", 0.0, 0.1667, 0.0646], ["Si", 0.1667, 0.5, 0.1035], ["Si", 0.3333, 0.8333, 0.1035], ["Si", 0.1667, 1.0, 0.1035], ["Si", 0.3333, 0.3333, 0.1035], ["Si", 0.5, 0.6667, 0.1035], ["Si", 0.5, 0.1667, 0.1035], ["Si", 0.6667, 0.5, 0.1035], ["Si", 0.8333, 0.8333, 0.1035], ["Si", 0.6667, 1.0, 0.1035], ["Si", 0.8333, 0.3333, 0.1035], ["Si", 0.0, 0.6667, 0.1035], ["Si", 0.0, 0.1667, 0.1035], ["C", 0.1667, 0.6667, 0.1165], ["C", 0.3333, 0.0, 0.1165], ["C", 0.1667, 0.1667, 0.1165], ["C", 0.3333, 0.5, 0.1165], ["C", 0.5, 0.8333, 0.1165], ["C", 0.5, 0.3333, 0.1165], ["C", 0.6667, 0.6667, 0.1165], ["C", 0.8333, 0.0, 0.1165], ["C", 0.6667, 0.1667, 0.1165], ["C", 0.8333, 0.5, 0.1165], ["C", 0.0, 0.8333, 0.1165], ["C", 0.0, 0.3333, 0.1165], ["Si", 0.1667, 0.6667, 0.1553], ["Si", 0.3333, 0.0, 0.1553], ["Si", 0.1667, 0.1667, 0.1553], ["Si", 0.3333, 0.5, 0.1553], ["Si", 0.5, 0.8333, 0.1553], ["Si", 0.5, 0.3333, 0.1553], ["Si", 0.6667, 0.6667, 0.1553], ["Si", 0.8333, 0.0, 0.1553], ["Si", 0.6667, 0.1667, 0.1553], ["Si", 0.8333, 0.5, 0.1553], ["Si", 0.0, 0.8333, 0.1553], ["Si", 0.0, 0.3333, 0.1553], ["C", 1.0, 0.5, 0.1682], ["C", 0.1667, 0.8333, 0.1682], ["C", 0.0, 0.0, 0.1682], ["C", 0.1667, 0.3333, 0.1682], ["C", 0.3333, 0.6667, 0.1682], ["C", 0.3333, 0.1667, 0.1682], ["C", 0.5, 0.5, 0.1682], ["C", 0.6667, 0.8333, 0.1682], ["C", 0.5, 1.0, 0.1682], ["C", 0.6667, 0.3333, 0.1682], ["C", 0.8333, 0.6667, 0.1682], ["C", 0.8333, 0.1667, 0.1682], ["Si", 1.0, 0.5, 0.2071], ["Si", 0.1667, 0.8333, 0.2071], ["Si", 0.0, 0.0, 0.2071], ["Si", 0.1667, 0.3333, 0.2071], ["Si", 0.3333, 0.6667, 0.2071], ["Si", 0.3333, 0.1667, 0.2071], ["Si", 0.5, 0.5, 0.2071], ["Si", 0.6667, 0.8333, 0.2071], ["Si", 0.5, 1.0, 0.2071], ["Si", 0.6667, 0.3333, 0.2071], ["Si", 0.8333, 0.6667, 0.2071], ["Si", 0.8333, 0.1667, 0.2071], ["C", 0.1667, 0.6667, 0.2201], ["C", 0.3333, 0.0, 0.2201], ["C", 0.1667, 0.1667, 0.2201], ["C", 0.3333, 0.5, 0.2201], ["C", 0.5, 0.8333, 0.2201], ["C", 0.5, 0.3333, 0.2201], ["C", 0.6667, 0.6667, 0.2201], ["C", 0.8333, 0.0, 0.2201], ["C", 0.6667, 0.1667, 0.2201], ["C", 0.8333, 0.5, 0.2201], ["C", 0.0, 0.8333, 0.2201], ["C", 0.0, 0.3333, 0.2201], ["H", 0.1667, 0.6667, 0.2421], ["H", 0.3333, 0.0, 0.2421], ["H", 0.1667, 0.1667, 0.2421], ["H", 0.3333, 0.5, 0.2421], ["H", 0.5, 0.8333, 0.2421], ["H", 0.5, 0.3333, 0.2421], ["H", 0.6667, 0.6667, 0.2421], ["H", 0.8333, 0.0, 0.2421], ["H", 0.6667, 0.1667, 0.2421], ["H", 0.8333, 0.5, 0.2421], ["H", 0.0, 0.8333, 0.2421], ["H", 0.0, 0.3333, 0.2421], ["O", 0.2602, 0.8633, 0.6533], ["N", 0.8752, 0.3759, 0.8428], ["O", 0.6543, 0.8279, 0.5965], ["Tb", 0.038, 0.5751, 0.8163], ["Tb", 0.4682, 0.8675, 0.9364], ["O", 0.0633, 0.8118, 0.759], ["O", 0.7458, 0.1375, 0.7874], ["O", 0.5583, 0.0983, 0.918], ["O", 0.9951, 0.5059, 0.9627], ["N", 0.7208, 0.3569, 0.7333], ["N", 0.816, 0.5376, 0.8001], ["O", 0.2402, 0.7714, 0.9173], ["O", 0.641, 0.3384, 0.9665], ["Ba", 0.6159, 0.5749, 0.9337], ["Tb", 0.4539, 0.3263, 0.6242], ["N", 0.3356, 0.3387, 0.9766], ["O", 0.1578, 0.3329, 0.5989], ["O", 0.4069, 0.4091, 0.7504], ["Tb", 0.278, 0.8162, 0.7609], ["Tb", 0.1609, 0.9847, 0.6277], ["O", 0.627, 0.8699, 0.6515], ["Tb", 0.9854, 0.3275, 0.6245], ["Tb", 0.1845, 0.669, 0.6301], ["O", 0.825, 0.1527, 0.5978], ["O", 0.0033, 0.7172, 0.8528], ["Tb", 0.7698, 0.3003, 0.9341], ["N", 0.1057, 0.5624, 0.7711], ["O", 0.3457, 0.6838, 0.5981], ["Tb", 0.6081, 0.1184, 0.7472], ["Tb", 0.2948, 0.512, 0.7722], ["Tb", 0.7942, 0.5199, 0.8647], ["Ba", 0.2012, 0.9789, 0.6932], ["Ba", 0.7165, 0.0039, 0.8725], ["Ba", 0.5781, 0.4842, 0.7075], ["N", 0.5609, 0.077, 0.8443], ["O", 0.313, 0.5963, 0.6532], ["O", 0.1951, 0.5549, 0.8758], ["O", 0.9092, 0.2413, 0.9087], ["O", 0.5494, 0.3907, 0.8634], ["O", 0.7373, 0.676, 0.7611], ["Tb", 0.6855, 0.2609, 0.8144], ["Tb", 0.9453, 0.134, 0.8067], ["O", 0.167, 0.8459, 0.9655], ["O", 0.8694, 0.158, 0.6548], ["Tb", 0.5049, 0.6587, 0.6286], ["O", 0.9993, 0.5076, 0.5978], ["O", 0.6599, 0.756, 0.7064], ["Tb", 0.3374, 0.012, 0.8218], ["Tb", 0.3198, 0.3327, 0.8331], ["Ba", 0.1842, 0.4949, 0.9293], ["Tb", 0.9166, 0.8159, 0.7946], ["O", 0.3227, 0.1452, 0.5963], ["O", 0.2661, 0.776, 0.8243], ["N", 0.8151, 0.5058, 0.9101], ["Tb", 0.841, 0.97, 0.6228], ["O", 0.6093, 0.5191, 0.6484], ["Tb", 0.5022, 0.1742, 0.8782], ["O", 0.8378, 0.6877, 0.5971], ["O", 0.441, 0.5407, 0.8089], ["Tb", 0.7983, 0.95, 0.6831], ["O", 0.0463, 0.0372, 0.9679], ["O", 0.3817, 0.957, 0.7235], ["O", 0.8366, 0.6832, 0.9647], ["O", 0.0052, 0.8851, 0.9081], ["O", 0.1225, 0.9915, 0.8132], ["O", 0.3446, 0.6658, 0.9661], ["Tb", 0.8988, 0.5625, 0.7567], ["O", 0.1707, 0.2963, 0.7952], ["O", 0.7411, 0.0545, 0.7191], ["O", 0.9119, 0.9892, 0.7716], ["Ba", 0.545, 0.0461, 0.6269], ["N", 0.2763, 0.0239, 0.8685], ["Tb", 0.0177, 0.3422, 0.8705], ["Ba", 0.5348, 0.8268, 0.8127], ["O", 0.1715, 0.8288, 0.5977], ["O", 0.336, 0.1597, 0.654], ["Ba", 0.8967, 0.3267, 0.6988], ["Ba", 0.2249, 0.1312, 0.7654], ["Tb", 0.5778, 0.4807, 0.784], ["O", 0.5777, 0.8061, 0.9089], ["O", 0.8278, 0.9093, 0.8295], ["Ba", 0.4242, 0.775, 0.6948], ["O", 0.8249, 0.1757, 0.9654], ["N", 0.0814, 0.1955, 0.8519], ["O", 0.0147, 0.0051, 0.5959], ["O", 0.6474, 0.8354, 0.9649], ["Ba", 0.8621, 0.9979, 0.9334], ["Tb", 0.2162, 0.7704, 0.8717], ["Tb", 0.0475, 0.9682, 0.8594], ["O", 0.9665, 0.4948, 0.6511], ["Ba", 0.2472, 0.0586, 0.9324], ["O", 0.4862, 0.5033, 0.5963], ["Tb", 0.8054, 0.5352, 0.6277], ["Tb", 0.6977, 0.849, 0.7474], ["N", 0.4629, 0.7576, 0.7607], ["Tb", 0.9978, 0.6997, 0.9327], ["N", 0.9663, 0.9331, 0.6566], ["O", 0.4238, 0.0271, 0.7796], ["O", 0.4513, 0.2665, 0.8077], ["N", 0.654, 0.3309, 0.6038]]}, "structure_after_r2scan": {"lattice_angstrom": [[9.228, 5.328, 0.0], [-9.228, 5.328, 0.0], [0.0, 0.0, 48.632]], "sites_fractional": [["Si", 0.9981, 0.4989, 0.5642], ["Si", 0.164, 0.8258, 0.5641], ["Si", 0.0067, 0.0004, 0.5628], ["Si", 0.1663, 0.3325, 0.5652], ["Si", 0.333, 0.6651, 0.5643], ["Si", 0.3318, 0.1647, 0.5628], ["Si", 0.4969, 0.498, 0.5627], ["Si", 0.6662, 0.8307, 0.5633], ["Si", 0.499, 0.9985, 0.5555], ["Si", 0.6657, 0.3341, 0.5681], ["Si", 0.8332, 0.67, 0.5641], ["Si", 0.8337, 0.1614, 0.5643], ["C", 0.1664, 0.6631, 0.5508], ["C", 0.3306, 0.996, 0.5503], ["C", 0.1686, 0.1686, 0.5501], ["C", 0.331, 0.4993, 0.5506], ["C", 0.4996, 0.8317, 0.5502], ["C", 0.5006, 0.3312, 0.5512], ["C", 0.665, 0.6653, 0.5503], ["C", 0.8348, 0.9972, 0.5509], ["C", 0.6675, 0.1671, 0.5522], ["C", 0.8311, 0.4992, 0.552], ["C", 0.0021, 0.8322, 0.5503], ["C", 0.9976, 0.3308, 0.5515], ["Si", 0.1658, 0.6652, 0.5121], ["Si", 0.3319, 0.999, 0.5109], ["Si", 0.1672, 0.168, 0.5118], ["Si", 0.3318, 0.4993, 0.5121], ["Si", 0.4997, 0.832, 0.5109], ["Si", 0.5008, 0.3336, 0.5123], ["Si", 0.6669, 0.6665, 0.5119], ["Si", 0.8343, 0.9994, 0.512], ["Si", 0.6676, 0.1681, 0.5116], ["Si", 0.8322, 0.4997, 0.5128], ["Si", 0.0002, 0.8324, 0.5119], ["Si", 0.0, 0.3329, 0.5125], ["C", 0.1667, 0.5, 0.4989], ["C", 0.3333, 0.8333, 0.4989], ["C", 0.1667, 1.0, 0.4989], ["C", 0.3333, 0.3333, 0.4989], ["C", 0.5, 0.6667, 0.4989], ["C", 0.5, 0.1667, 0.4989], ["C", 0.6667, 0.5, 0.4989], ["C", 0.8333, 0.8333, 0.4989], ["C", 0.6667, 1.0, 0.4989], ["C", 0.8333, 0.3333, 0.4989], ["C", 0.0, 0.6667, 0.4989], ["C", 0.0, 0.1667, 0.4989], ["Si", 0.1667, 0.5, 0.46], ["Si", 0.3333, 0.8333, 0.46], ["Si", 0.1667, 1.0, 0.46], ["Si", 0.3333, 0.3333, 0.46], ["Si", 0.5, 0.6667, 0.46], ["Si", 0.5, 0.1667, 0.46], ["Si", 0.6667, 0.5, 0.46], ["Si", 0.8333, 0.8333, 0.46], ["Si", 0.6667, 1.0, 0.46], ["Si", 0.8333, 0.3333, 0.46], ["Si", 0.0, 0.6667, 0.46], ["Si", 0.0, 0.1667, 0.46], ["C", 0.1667, 0.6667, 0.447], ["C", 0.3333, 0.0, 0.447], ["C", 0.1667, 0.1667, 0.447], ["C", 0.3333, 0.5, 0.447], ["C", 0.5, 0.8333, 0.447], ["C", 0.5, 0.3333, 0.447], ["C", 0.6667, 0.6667, 0.447], ["C", 0.8333, 0.0, 0.447], ["C", 0.6667, 0.1667, 0.447], ["C", 0.8333, 0.5, 0.447], ["C", 0.0, 0.8333, 0.447], ["C", 0.0, 0.3333, 0.447], ["Si", 0.1667, 0.6667, 0.4082], ["Si", 0.3333, 0.0, 0.4082], ["Si", 0.1667, 0.1667, 0.4082], ["Si", 0.3333, 0.5, 0.4082], ["Si", 0.5, 0.8333, 0.4082], ["Si", 0.5, 0.3333, 0.4082], ["Si", 0.6667, 0.6667, 0.4082], ["Si", 0.8333, 0.0, 0.4082], ["Si", 0.6667, 0.1667, 0.4082], ["Si", 0.8333, 0.5, 0.4082], ["Si", 0.0, 0.8333, 0.4082], ["Si", 0.0, 0.3333, 0.4082], ["C", 1.0, 0.5, 0.3953], ["C", 0.1667, 0.8333, 0.3953], ["C", 0.0, 0.0, 0.3953], ["C", 0.1667, 0.3333, 0.3953], ["C", 0.3333, 0.6667, 0.3953], ["C", 0.3333, 0.1667, 0.3953], ["C", 0.5, 0.5, 0.3953], ["C", 0.6667, 0.8333, 0.3953], ["C", 0.5, 1.0, 0.3953], ["C", 0.6667, 0.3333, 0.3953], ["C", 0.8333, 0.6667, 0.3953], ["C", 0.8333, 0.1667, 0.3953], ["Si", 1.0, 0.5, 0.3564], ["Si", 0.1667, 0.8333, 0.3564], ["Si", 0.0, 0.0, 0.3564], ["Si", 0.1667, 0.3333, 0.3564], ["Si", 0.3333, 0.6667, 0.3564], ["Si", 0.3333, 0.1667, 0.3564], ["Si", 0.5, 0.5, 0.3564], ["Si", 0.6667, 0.8333, 0.3564], ["Si", 0.5, 1.0, 0.3564], ["Si", 0.6667, 0.3333, 0.3564], ["Si", 0.8333, 0.6667, 0.3564], ["Si", 0.8333, 0.1667, 0.3564], ["C", 0.1667, 0.6667, 0.3434], ["C", 0.3333, 0.0, 0.3434], ["C", 0.1667, 0.1667, 0.3434], ["C", 0.3333, 0.5, 0.3434], ["C", 0.5, 0.8333, 0.3434], ["C", 0.5, 0.3333, 0.3434], ["C", 0.6667, 0.6667, 0.3434], ["C", 0.8333, 0.0, 0.3434], ["C", 0.6667, 0.1667, 0.3434], ["C", 0.8333, 0.5, 0.3434], ["C", 0.0, 0.8333, 0.3434], ["C", 0.0, 0.3333, 0.3434], ["H", 0.1667, 0.6667, 0.3214], ["H", 0.3333, 0.0, 0.3214], ["H", 0.1667, 0.1667, 0.3214], ["H", 0.3333, 0.5, 0.3214], ["H", 0.5, 0.8333, 0.3214], ["H", 0.5, 0.3333, 0.3214], ["H", 0.6667, 0.6667, 0.3214], ["H", 0.8333, 0.0, 0.3214], ["H", 0.6667, 0.1667, 0.3214], ["H", 0.8333, 0.5, 0.3214], ["H", 0.0, 0.8333, 0.3214], ["H", 0.0, 0.3333, 0.3214], ["Si", 0.9992, 0.4999, 0.9972], ["Si", 0.164, 0.8334, 0.998], ["Si", 0.0091, 0.0049, 0.9997], ["Si", 0.1869, 0.3345, 0.0019], ["Si", 0.3303, 0.666, 0.9999], ["Si", 0.3338, 0.1941, 0.001], ["Si", 0.4785, 0.4821, 0.0016], ["Si", 0.6616, 0.8343, 0.9983], ["Si", 0.5008, 0.0054, 0.0068], ["Si", 0.6641, 0.3362, 0.9988], ["Si", 0.8316, 0.6681, 0.9974], ["Si", 0.8377, 0.1662, 0.9985], ["C", 0.1649, 0.6679, 0.0119], ["C", 0.3328, 0.0099, 0.0096], ["C", 0.1643, 0.1652, 0.0162], ["C", 0.3329, 0.5077, 0.0156], ["C", 0.4969, 0.8357, 0.013], ["C", 0.5057, 0.3358, 0.0153], ["C", 0.6588, 0.6623, 0.01], ["C", 0.8341, 0.9982, 0.0116], ["C", 0.6706, 0.1706, 0.0123], ["C", 0.8335, 0.5011, 0.0114], ["C", 0.9989, 0.833, 0.0122], ["C", 0.0072, 0.3349, 0.0104], ["Si", 0.165, 0.6659, 0.0509], ["Si", 0.3325, 0.0021, 0.0517], ["Si", 0.1659, 0.1664, 0.0533], ["Si", 0.3328, 0.5014, 0.053], ["Si", 0.4995, 0.8331, 0.0523], ["Si", 0.5015, 0.3341, 0.0528], ["Si", 0.665, 0.665, 0.0505], ["Si", 0.834, 0.9993, 0.0508], ["Si", 0.668, 0.1677, 0.052], ["Si", 0.8336, 0.5008, 0.0506], ["Si", 0.999, 0.8322, 0.0509], ["Si", 0.0026, 0.3338, 0.0506], ["C", 0.1667, 0.5, 0.0646], ["C", 0.3333, 0.8333, 0.0646], ["C", 0.1667, 1.0, 0.0646], ["C", 0.3333, 0.3333, 0.0646], ["C", 0.5, 0.6667, 0.0646], ["C", 0.5, 0.1667, 0.0646], ["C", 0.6667, 0.5, 0.0646], ["C", 0.8333, 0.8333, 0.0646], ["C", 0.6667, 1.0, 0.0646], ["C", 0.8333, 0.3333, 0.0646], ["C", 0.0, 0.6667, 0.0646], ["C", 0.0, 0.1667, 0.0646], ["Si", 0.1667, 0.5, 0.1035], ["Si", 0.3333, 0.8333, 0.1035], ["Si", 0.1667, 1.0, 0.1035], ["Si", 0.3333, 0.3333, 0.1035], ["Si", 0.5, 0.6667, 0.1035], ["Si", 0.5, 0.1667, 0.1035], ["Si", 0.6667, 0.5, 0.1035], ["Si", 0.8333, 0.8333, 0.1035], ["Si", 0.6667, 1.0, 0.1035], ["Si", 0.8333, 0.3333, 0.1035], ["Si", 0.0, 0.6667, 0.1035], ["Si", 0.0, 0.1667, 0.1035], ["C", 0.1667, 0.6667, 0.1165], ["C", 0.3333, 0.0, 0.1165], ["C", 0.1667, 0.1667, 0.1165], ["C", 0.3333, 0.5, 0.1165], ["C", 0.5, 0.8333, 0.1165], ["C", 0.5, 0.3333, 0.1165], ["C", 0.6667, 0.6667, 0.1165], ["C", 0.8333, 0.0, 0.1165], ["C", 0.6667, 0.1667, 0.1165], ["C", 0.8333, 0.5, 0.1165], ["C", 0.0, 0.8333, 0.1165], ["C", 0.0, 0.3333, 0.1165], ["Si", 0.1667, 0.6667, 0.1553], ["Si", 0.3333, 0.0, 0.1553], ["Si", 0.1667, 0.1667, 0.1553], ["Si", 0.3333, 0.5, 0.1553], ["Si", 0.5, 0.8333, 0.1553], ["Si", 0.5, 0.3333, 0.1553], ["Si", 0.6667, 0.6667, 0.1553], ["Si", 0.8333, 0.0, 0.1553], ["Si", 0.6667, 0.1667, 0.1553], ["Si", 0.8333, 0.5, 0.1553], ["Si", 0.0, 0.8333, 0.1553], ["Si", 0.0, 0.3333, 0.1553], ["C", 1.0, 0.5, 0.1682], ["C", 0.1667, 0.8333, 0.1682], ["C", 0.0, 0.0, 0.1682], ["C", 0.1667, 0.3333, 0.1682], ["C", 0.3333, 0.6667, 0.1682], ["C", 0.3333, 0.1667, 0.1682], ["C", 0.5, 0.5, 0.1682], ["C", 0.6667, 0.8333, 0.1682], ["C", 0.5, 1.0, 0.1682], ["C", 0.6667, 0.3333, 0.1682], ["C", 0.8333, 0.6667, 0.1682], ["C", 0.8333, 0.1667, 0.1682], ["Si", 1.0, 0.5, 0.2071], ["Si", 0.1667, 0.8333, 0.2071], ["Si", 0.0, 0.0, 0.2071], ["Si", 0.1667, 0.3333, 0.2071], ["Si", 0.3333, 0.6667, 0.2071], ["Si", 0.3333, 0.1667, 0.2071], ["Si", 0.5, 0.5, 0.2071], ["Si", 0.6667, 0.8333, 0.2071], ["Si", 0.5, 1.0, 0.2071], ["Si", 0.6667, 0.3333, 0.2071], ["Si", 0.8333, 0.6667, 0.2071], ["Si", 0.8333, 0.1667, 0.2071], ["C", 0.1667, 0.6667, 0.2201], ["C", 0.3333, 0.0, 0.2201], ["C", 0.1667, 0.1667, 0.2201], ["C", 0.3333, 0.5, 0.2201], ["C", 0.5, 0.8333, 0.2201], ["C", 0.5, 0.3333, 0.2201], ["C", 0.6667, 0.6667, 0.2201], ["C", 0.8333, 0.0, 0.2201], ["C", 0.6667, 0.1667, 0.2201], ["C", 0.8333, 0.5, 0.2201], ["C", 0.0, 0.8333, 0.2201], ["C", 0.0, 0.3333, 0.2201], ["H", 0.1667, 0.6667, 0.2421], ["H", 0.3333, 0.0, 0.2421], ["H", 0.1667, 0.1667, 0.2421], ["H", 0.3333, 0.5, 0.2421], ["H", 0.5, 0.8333, 0.2421], ["H", 0.5, 0.3333, 0.2421], ["H", 0.6667, 0.6667, 0.2421], ["H", 0.8333, 0.0, 0.2421], ["H", 0.6667, 0.1667, 0.2421], ["H", 0.8333, 0.5, 0.2421], ["H", 0.0, 0.8333, 0.2421], ["H", 0.0, 0.3333, 0.2421], ["O", 0.283, 0.8596, 0.652], ["N", 0.8841, 0.3296, 0.8427], ["O", 0.6544, 0.8297, 0.5966], ["Tb", 0.0428, 0.5205, 0.8146], ["Tb", 0.4628, 0.831, 0.9346], ["O", 0.0738, 0.762, 0.7638], ["O", 0.755, 0.0893, 0.7872], ["O", 0.5476, 0.0655, 0.9211], ["O", 0.9928, 0.4952, 0.9635], ["N", 0.7248, 0.3088, 0.7324], ["N", 0.8188, 0.4824, 0.7996], ["O", 0.2292, 0.7298, 0.9173], ["O", 0.6397, 0.3268, 0.966], ["Ba", 0.6174, 0.5391, 0.929], ["Tb", 0.4679, 0.3222, 0.6242], ["N", 0.334, 0.3386, 0.9772], ["O", 0.1595, 0.3316, 0.5985], ["O", 0.408, 0.3519, 0.7484], ["Tb", 0.2868, 0.7641, 0.7603], ["Tb", 0.1753, 0.9809, 0.6276], ["O", 0.6335, 0.8501, 0.6532], ["Tb", 0.9891, 0.32, 0.6255], ["Tb", 0.1903, 0.6595, 0.6302], ["O", 0.8272, 0.1479, 0.598], ["O", 0.0026, 0.671, 0.8506], ["Tb", 0.7631, 0.2707, 0.9337], ["N", 0.1089, 0.5056, 0.769], ["O", 0.3498, 0.6806, 0.5977], ["Tb", 0.6177, 0.0713, 0.7474], ["Tb", 0.3, 0.4572, 0.7712], ["Tb", 0.7965, 0.4714, 0.8629], ["Ba", 0.2325, 0.9686, 0.6928], ["Ba", 0.7256, 0.9545, 0.8706], ["Ba", 0.5907, 0.4476, 0.7075], ["N", 0.5653, 0.0256, 0.8449], ["O", 0.3131, 0.576, 0.6522], ["O", 0.2037, 0.5095, 0.8791], ["O", 0.8997, 0.2027, 0.9091], ["O", 0.5471, 0.3393, 0.8626], ["O", 0.7458, 0.6219, 0.7595], ["Tb", 0.6911, 0.2103, 0.814], ["Tb", 0.955, 0.0861, 0.8067], ["O", 0.1707, 0.8357, 0.965], ["O", 0.8648, 0.139, 0.6547], ["Tb", 0.5097, 0.649, 0.628], ["O", 0.9991, 0.5023, 0.5981], ["O", 0.6767, 0.72, 0.706], ["Tb", 0.3418, 0.9582, 0.8218], ["Tb", 0.3279, 0.2809, 0.8329], ["Ba", 0.1732, 0.4594, 0.9325], ["Tb", 0.9246, 0.7637, 0.7973], ["O", 0.3265, 0.1455, 0.5958], ["O", 0.2683, 0.7199, 0.8243], ["N", 0.8171, 0.4781, 0.9091], ["Tb", 0.8485, 0.9615, 0.6232], ["O", 0.6195, 0.517, 0.6479], ["Tb", 0.5042, 0.1247, 0.878], ["O", 0.8355, 0.6877, 0.5972], ["O", 0.4485, 0.4887, 0.8081], ["Tb", 0.8076, 0.9192, 0.6837], ["O", 0.0537, 0.0363, 0.9677], ["O", 0.3889, 0.9112, 0.7232], ["O", 0.8327, 0.675, 0.9638], ["O", 0.0025, 0.8583, 0.908], ["O", 0.1301, 0.9503, 0.8144], ["O", 0.3392, 0.6532, 0.967], ["Tb", 0.9023, 0.5169, 0.7564], ["O", 0.1802, 0.2447, 0.795], ["O", 0.7548, 0.0159, 0.7203], ["O", 0.921, 0.9357, 0.7725], ["Ba", 0.5651, 0.045, 0.6343], ["N", 0.279, 0.9737, 0.8691], ["Tb", 0.0246, 0.2979, 0.8717], ["Ba", 0.5397, 0.7767, 0.8116], ["O", 0.1711, 0.821, 0.5975], ["O", 0.3675, 0.1501, 0.6543], ["Ba", 0.9129, 0.297, 0.7013], ["Ba", 0.2293, 0.0741, 0.766], ["Tb", 0.5821, 0.4268, 0.7828], ["O", 0.5772, 0.7664, 0.9085], ["O", 0.8315, 0.8608, 0.8301], ["Ba", 0.4344, 0.7283, 0.6965], ["O", 0.8315, 0.1668, 0.9657], ["N", 0.0885, 0.1514, 0.8524], ["O", 0.0234, 0.0053, 0.596], ["O", 0.6388, 0.839, 0.9656], ["Ba", 0.8582, 0.9688, 0.9344], ["Tb", 0.2121, 0.7172, 0.8712], ["Tb", 0.0506, 0.9248, 0.8602], ["O", 0.9729, 0.4857, 0.6519], ["Ba", 0.2468, 0.0333, 0.9296], ["O", 0.487, 0.4946, 0.5958], ["Tb", 0.8179, 0.5368, 0.6278], ["Tb", 0.711, 0.802, 0.7479], ["N", 0.4709, 0.7037, 0.7594], ["Tb", 0.997, 0.674, 0.9327], ["N", 0.9815, 0.92, 0.6559], ["O", 0.4365, 0.9679, 0.7807], ["O", 0.4582, 0.2118, 0.8068], ["N", 0.6627, 0.3294, 0.6037]]}, "definitions": "The barrier for holes is the channel's valence edge less the insulator's, and that for electrons is the insulator's conduction edge less the channel's. By our own rule, the glass's valence edge passes over one filled level for every 20 anions, which in oxides usually puts it 0.2 to 0.7 eV under the highest, and with nitrogen can put it further. Its conduction edge passes over up to as many empty levels that are spread over fewer than ten atoms.", "notes_on_the_results": {"known_limit": "Against 12 measured cases on GaN and SiC, ten of this method's conduction edges were within about 0.8 eV, as often high as low. MgO's was about 3 eV too low, and that of an oxide of Al and Ti 1.5 eV too high. So a change in the barrier for electrons between insulators was no better than predicting none. Where our DFT code holds a lanthanide's 4f shell in the core, it uses pslibrary's PAW files with an added f projector. That projector was set by agreement with VASP, so a repeat in VASP isn't wholly independent. "}, "run_times": ["r²SCAN and HSE06 on the channel's crystal in our DFT code (8 atoms): 8 s on 16 vCPUs (Intel Xeon).", "melt, quench and vibrations of the glass with PET-MAD, 6 runs (96 atoms): 1,498 to 1,754 s each on 4 vCPUs (AMD EPYC).", "r²SCAN relaxation of the glass in our DFT code, 6 runs (96 atoms): 163 to 958 s each on 16 vCPUs (AMD EPYC, Intel Xeon).", "levels of the glass in our DFT code, once with HSE06 and twice with dielectric-dependent PBE0, 6 runs (96 atoms): 318 to 675 s each on 16 vCPUs (AMD EPYC, Intel Xeon).", "melt and quench of the insulator on the channel with PET-MAD, 10 runs (268 atoms): 740 to 1,811 s each on 16 vCPUs (AMD EPYC, Intel Xeon).", "r²SCAN relaxation of the stack in our DFT code, 10 runs (364 atoms): 273 to 986 s each on 16 vCPUs (AMD EPYC, Intel Xeon)."]}